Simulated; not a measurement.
{"formula": "AgHf2TeO8", "space_group": "Cmmm", "property": "dielectric response", "method": {"name": "r²SCAN finite displacements for the vibrations and the Born charges, by forces and Berry phases, and HSE06 perturbation theory for the electronic permittivity, at 0 K, in its magnetic order and averaged over that order's domains", "program": "dft", "known_error": "In our tests of this method on magnetic insulators in which HSE06 gave a value, most of them with a U, the electronic permittivity was typically 5% from the measured one (12 crystals, whose mean errors reached 10%), and the static one typically 7% (15, many measured at room temperature, whose mean errors reached 21%), but no tested crystal had a moment on a 4d or 5d metal."}, "notes": ["Perturbation theory here doesn't take r²SCAN with spin, so the electronic permittivity is HSE06's, on the same structure.", "The indices and the reflectance, at normal incidence, hold well below the gap and above the vibrations, and the polarisability is by Clausius and Mossotti's relation. A single permittivity is a mean over directions, and the single index and the reflectance follow from the mean electronic permittivity. The principal indices are listed lowest first, and the birefringence is their spread.", "Tensors have x along a and y in the plane of a and b, and a Born tensor is that of the atom at its site's listed position, with a row for each direction of the field. An element's sites are numbered in the structure's order.", "The listed frequencies are harmonic, at Γ and transverse, with each degenerate set given once. Stability away from Γ wasn't calculated.", "The values leave out spin–orbit coupling.", "The remaining notes are on the crystal's structure and ground state.", "r²SCAN can choose the wrong magnetic order, or give one to a crystal that really has none."], "caution": "Some of these results are doubtful; see the notes after them.", "structure": {"cell": {"a": 6.658, "b": 6.714, "c": 6.624}, "sites": [["Ag", "2a", 0, 0, 0], ["Hf", "4l", 0, 0.5, 0.2456], ["Te", "2d", 0, 0, 0.5], ["O", "4g", 0.3137, 0, 0], ["O", "4h", 0.292, 0, 0.5], ["O", "8n", 0, 0.1966, 0.2912]], "relaxed_in": "r²SCAN", "starting_structure": "a calculated one from the Alexandria database"}, "values": {"static_permittivity": 17.0, "electronic_permittivity": 4.8, "ionic_permittivity": 12.2, "refractive_index": 2.19, "principal_refractive_indices": [2.037, 2.125, 2.393], "birefringence": 0.355, "reflectance_below_the_gap": 0.139, "electronic_polarisability_Å3_per_formula_unit": 19.7, "static_permittivity_tensor": [[18.9, 0, 0], [0, 16.6, 0], [0, 0, 15.4]], "electronic_permittivity_tensor": [[5.72, 0, 0], [0, 4.15, 0], [0, 0, 4.52]], "born_charges_e": [{"site": "Ag", "mean": 2.46, "tensor": [[3.45, 0, 0], [0, 1.78, 0], [0, 0, 2.16]]}, {"site": "Hf", "mean": 5.72, "tensor": [[5.23, 0, 0], [0, 6.0, 0], [0, 0, 5.92]]}, {"site": "Te", "mean": 5.84, "tensor": [[6.19, 0, 0], [0, 5.51, 0], [0, 0, 5.81]]}, {"site": "O1", "mean": -2.72, "tensor": [[-4.11, 0, 0], [0, -1.04, 0], [0, 0, -3.01]]}, {"site": "O2", "mean": -2.51, "tensor": [[-3.5, 0, 0], [0, -1.41, 0], [0, 0, -2.63]]}, {"site": "O3", "mean": -2.32, "tensor": [[-1.22, 0, 0], [0, -3.59, 0.54], [0, 0.67, -2.13]]}], "infrared_active_frequencies_cm-1": [93, 129, 158, 203, 233, 242, 258, 312, 318, 393, 427, 460, 509, 599, 611, 638, 762], "permittivity_that_each_adds": [0.2, 0.89, 1.43, 0.81, 0.6, 2.46, 0.23, 0.44, 0.77, 1.72, 0.25, 0.29, 1.22, 0.07, 0.17, 0.58, 0.06], "other_optical_frequencies_cm-1": [83, 112, 133, 196, 229, 238, 250, 290, 412, 427, 474, 490, 585, 613, 691, 810], "highest_polar_longitudinal_frequency_cm-1": 810}, "ground_state": {"method": "r²SCAN", "program": "dft", "energy_above_hull_meV_per_atom": 36, "magnetic_order": "antiferromagnetic"}, "notes_on_the_results": {"notes": ["Of the 12.2 that the ions add to the mean permittivity, 2.46 comes from the vibration at 242 cm⁻¹ (kinetic energy 47% O, 40% Hf and 12% Te), 1.72 from that at 393 cm⁻¹ (83% O and 13% Te) and 1.43 from that at 158 cm⁻¹ (42% O, 24% Te, 23% Ag and 10% Hf). The lowest vibration that adds 0.1 or more is at 93 cm⁻¹ (81% Ag and 12% Te), and adds 0.20. The polar vibrations' mean frequency, weighted by what each adds and taken over inverse squares, is 224 cm⁻¹.", "The lowest optical vibration's kinetic energy is 97% Hf, and the highest one's 100% O.", "Where the gap without exact exchange is narrow or closed, as it is here, HSE06's electronic permittivity can be far off.", "Whether it has a gap depends on its magnetic state, since it is a metal in at least one other that was tried.", "The structure's symmetry forbids piezoelectricity.", "For comparison, the crystal was relaxed again and calculated wholly in PBEsol, with a U of 5 eV on Ag. Its volume there is the same. Its gap on the k-mesh is then 0.84 eV. That gives a mean electronic permittivity of 7.66 and a static one of 20.5, with the lowest vibration at 77 cm⁻¹. That relaxation, and any run in PBEsol with phonons or Berry phases, count in this record's times, but not in its values.", "The remaining notes are on the crystal's structure and ground state.", "Without a U, the gap in r²SCAN of a compound with moments on an open d shell can be several times too narrow."]}, "run_times": {"this_property": ["r²SCAN finite-difference Γ-point phonons with their ground state (24 atoms, 120 k-points, spin-polarised): 37 min on 16 vCPUs (Intel Xeon).", "r²SCAN single point with Berry-phase polarisation, 22 runs (24 atoms, 200 k-points, spin-polarised): 49 s to 3.1 min each on 16 vCPUs, summing to 41 min.", "HSE06 single point (24 atoms, 30 k-points, spin-polarised): 60 s on 16 vCPUs (AMD EPYC).", "HSE06 DFPT permittivity and Born charges with their ground state (24 atoms, 30 k-points, further k-points of its own for the field's response, spin-polarised): 39 min on 32 vCPUs (Intel Xeon).", "PBEsol+U single point, 4 runs (24 atoms, spin-polarised): from 14 s (16 k-points, light settings) to 26 s (32 k-points) on 4 vCPUs (AMD EPYC), summing to 80 s.", "PBEsol+U single point, 2 runs (24 atoms, spin-polarised): 17 s (120 k-points) and 19 s (128 k-points) on 16 vCPUs (AMD EPYC).", "PBEsol+U search for the lowest filling of the orbitals, 2 runs (24 atoms, 12 k-points, spin-polarised, light settings): 9 to 12 s each on 4 vCPUs (AMD EPYC).", "PBEsol+U relaxation (24 atoms, 54 k-points, spin-polarised, 5 steps): 21 s on 16 vCPUs (AMD EPYC).", "PBEsol+U single point with band energies, 2 runs (24 atoms, 120 k-points, spin-polarised): 37 s (bands at 67 k-points) and 49 s (bands at 133 k-points) on 16 vCPUs (AMD EPYC).", "PBEsol+U DFPT Γ-point phonons, permittivity and Born charges with their ground state (24 atoms, 80 k-points, further k-points of its own for the field's response, spin-polarised): 16 min on 16 vCPUs (Intel Xeon).", "Together these used 47 vCPU-hours."]}}